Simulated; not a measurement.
{"formula": "CsLiTlCl3", "space_group": "P2_1/m", "property": "relaxed structure and formation energy", "method": {"name": "r²SCAN+rVV10", "program": "our DFT code"}, "notes": ["A learned potential took the relaxation's first steps, and DFT finished it. No distortion of lower symmetry was looked for, except any that an order of spins or orbitals brings, so the crystal may be unstable against one.", "The values with spin–orbit coupling rest on a further run, with no atom moved. All the others leave it out. In our tests on six compounds, our DFT code and VASP differed by 0.01 eV per atom on average in the coupling's effect on the formation energy.", "The hull is built from a list of measured and predicted phases of these elements, in the same method. Most of those were relaxed by a learned potential and then loosely by DFT, which in a few left the potential's cell as it was.", "Without spin–orbit coupling, which lowers free atoms of Tl, Pb, Bi and Po, the cohesive energy is too high.", "A label such as Cl1 counts that element's sites, in the structure's order.", "The formation energy is relative to bcc Cs, bcc Li, hcp Tl and Cl₂ molecules.", "Our list of phases has no other structure of this formula, so none was compared.", "Without spin–orbit coupling, the gap in r²SCAN+rVV10 of a halide of Tl or Pb is typically about 10% too narrow.", "With spin–orbit coupling a gap in r²SCAN+rVV10 is usually too narrow, so it needn't be nearer the real one than the gap without."], "values": {"formation_energy_eV_per_atom": -1.842, "energy_above_hull_meV_per_atom": 53, "cohesive_energy_eV_per_atom": 3.29, "band_gap_eV": 4.13, "gap_is_direct": false, "least_direct_gap_eV": 4.14, "density_g_per_cm3": 3.7, "volume_Å3_per_atom": 33.71, "magnetic_order": "none", "formation_energy_with_spin_orbit_eV_per_atom": -1.813, "band_gap_with_spin_orbit_eV": 3.95, "least_direct_gap_with_spin_orbit_eV": 3.97, "dimensions_of_bonding": 3, "is_polar": false, "nearest_neighbours_Å": {"Li–Cl": 2.3, "Tl–Cl": 2.95, "Cs–Cl": 3.38}, "neighbours": {"Cs": "7 Cl at 3.38 to 3.59 Å", "Li": "4 Cl (1 at 2.30, 1 at 2.39 and 2 at 2.43 Å) [LiCl₄, with angles of 97, 111, 113 and 122°]", "Tl": "5 Cl (1 at 2.95, 2 at 3.11 and 2 at 3.27 Å) [1 more Cl at 3.57 Å]", "Cl1": "3 Li (1 at 2.39 and 2 at 2.43 Å) and 2 Cs at 3.59 Å", "Cl2": "1 Li at 2.30 Å, 2 Tl at 3.27 Å and 3 Cs (1 at 3.42 and 2 at 3.49 Å)", "Cl3": "3 Tl (1 at 2.95 and 2 at 3.11 Å) and 2 Cs at 3.38 Å"}, "shortest_distances_of_other_pairs_Å": {"Li–Li": 3.19, "Li–Tl": 3.9, "Cs–Li": 3.98}, "lowest_mixture_of_other_formulas": [{"formula": "Cs3Li2Cl5", "space_group": "Imm2", "share_of_atoms": 0.556, "formation_energy_eV_per_atom": -2.257, "structure_is_from": "the Materials Project"}, {"formula": "TlCl", "space_group": "Pm-3m", "share_of_atoms": 0.333, "formation_energy_eV_per_atom": -1.214, "structure_is_from": "the Materials Project"}, {"formula": "LiCl", "space_group": "Fm-3m", "share_of_atoms": 0.111, "formation_energy_eV_per_atom": -2.126, "structure_is_from": "the Materials Project"}], "energy_above_that_mixture_meV_per_atom": 53}, "structure": {"cell": {"a": 9.599, "b": 4.249, "c": 10.018, "beta": 98.19}, "sites": [["Cs", "2e", 0.1976, 0.25, 0.1578], ["Li", "2e", 0.596, 0.25, 0.0898], ["Tl", "2e", 0.178, 0.25, 0.6326], ["Cl", "2e", 0.5035, 0.25, 0.8548], ["Cl", "2e", 0.8377, 0.25, 0.1219], ["Cl", "2e", 0.868, 0.25, 0.5963]], "relaxed_in": "r²SCAN+rVV10", "before_relaxation": {"source": "a calculated one from the Alexandria database", "space_group": "P2_1/m", "cell": {"a": 9.83, "b": 4.404, "c": 10.144, "beta": 98.94}, "sites": [["Cs", "2e", 0.1999, 0.25, 0.1648], ["Li", "2e", 0.5961, 0.25, 0.0866], ["Tl", "2e", 0.1678, 0.25, 0.6386], ["Cl", "2e", 0.497, 0.25, 0.8548], ["Cl", "2e", 0.836, 0.25, 0.1145], ["Cl", "2e", 0.8558, 0.25, 0.5888]]}}, "notes_on_the_results": {"notes": ["Through its 4 Cl, Li shares edges with 2 Li, and corners with 2 Li (Li–Cl–Li 122°) and 2 Tl. Through its 5 Cl, Tl shares edges with 4 Tl, and corners with 2 Li. That count leaves out Cs.", "No moments survive from a start with parallel spins.", "The band gap is indirect, from a point near k = (0, 0.16, 0) to the zone-boundary point k = (0.5, 0, −0.5). The least direct gap lies at the zone-boundary point k = (0.5, 0, −0.5). Here k is in the reciprocal axes of the conventional cell."], "on_the_method": {"known_error": "On compounds with a large volume per atom in our tests, it missed measured formation enthalpies by 0.06 eV per atom and volumes by 1.7% on average. Its competing phases and elements may have used any of our builds. Put on one zero, their energies agreed within 0.13 meV per atom in nine of ten, but about one magnetic run in fifty ended in another state."}}, "run_times": {"relaxation_and_ground_state": ["The learned potential PET-MAD, first guess at the structure, which DFT may not use (12 atoms): 19 s on 4 vCPUs (AMD EPYC).", "Our DFT code, r²SCAN+rVV10 single point, 2 runs (12 atoms): 11 s (16 k-points) and 18 s (24 k-points, spin-polarised) on 4 vCPUs (Intel Xeon).", "Our DFT code, r²SCAN+rVV10 relaxation, 2 runs (12 atoms): 11 s (100 k-points, 2 steps) and 13 s (24 k-points, 8 steps) on 16 vCPUs.", "Our DFT code, r²SCAN+rVV10 single point with band energies, 2 runs (12 atoms, 24 k-points): 9 s (bands at 26 k-points) and 10 s (bands at 85 k-points) on 16 vCPUs (Intel Xeon).", "Our DFT code, r²SCAN+rVV10+SOC single point with band energies, 2 runs (12 atoms, 16 k-points): 12 s (bands at 14 k-points) and 12 s (with a search for the band edges over many further k-points) on 16 vCPUs (Intel Xeon).", "Together these used 21 vCPU-minutes."]}}